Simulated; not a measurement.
{"subject": "A step of wet etching: the Ge–O bond of Ge(OH)F₂–OSiH₃, attacked in water by HF with H₃O⁺, with 3 further water molecules", "context": "The cluster is a free molecule that stands for one site of SiGe's oxide, with no lattice to hold it. The etchant is met in acidified HF. Clusters and etchants are crossed systematically, so this needn't be a workable etch, and one step's rate isn't a film's etch rate.", "cluster_smiles": "[OH][Ge:1]([F])([F])[O:2][SiH3]", "etchant_smiles": "[FH:3].[OH3+]", "numbered_atoms": "1 is the centre, 2 leaves it, and 3 or an atom like it attacks. Protons on N, O, S and halogens are free to move, so the names are of the starting forms.", "total_charge": 1, "method": {"search": "A learned potential (OrbMol-v2), with a correction for the solvent that we fitted to DFT, searched at random for the complexes, intermediates and saddles, with protons passing directly or by way of the other molecules. It kept only paths on which the named etchant breaks the named bond, though a water may bind the centre too, and which leave the cluster's other bonds whole. So an attack by another of the molecules, on another bond or on a capping group may be faster. Most of that search ran on a quicker network that we taught to copy the potential, which then refined the lowest. All structures are closed shells, so no path by way of radicals, or of the solid's own electrons and holes, was searched.", "structures_and_vibrations": "B3LYP-D4 in PySCF, in a C-PCM continuum of water with SMD's radii (but at least 2 Å for metals), then converged the lowest candidates, followed each saddle downhill to both its ends by relaxations in short steps, and gave the vibrations, by differences of its forces. Its basis is def2-SVP on H to F, and def2-TZVP on heavier atoms without the main groups' f functions, with diffuse functions on N, chalcogens and halogens. Every structure, vibration and energy here is from DFT or beyond. ", "energies": "Final energies are single points by PySCF, in the def2-TZVPD basis with density fitting, in SMD's continuum of water at 25 °C, with SMD18's radii for Br and I and at least 2 Å for each metal. Elements past Kr have def2's scalar-relativistic core potentials, and there is no other relativity, no spin–orbit coupling and no counterpoise correction. The second continuum is C-PCM, with 1.2 times the van der Waals radii (1.32 Å for H, and at least 2.4 Å for metals) and no surface tensions. The values in a vacuum are on the same structures. There most ions with two or more negative charges don't bind their last electrons, which only the basis holds in. CCSD(T) is a composite estimate of its basis limit in a vacuum, with ωB97M-V's solvation energy added: Hartree–Fock in quadruple zeta, MP2's correlation extrapolated from triple and quadruple zeta (both by PySCF), and Psi4's DLPNO-CCSD(T) less its local MP2 in triple zeta, with its normal cut-offs, but for a tight one on pairs and looser ones on triples. The bases are jun-cc-pV(n+d)Z for H, B to F and Al to Cl, cc-pwCVnZ for the d block, and aug-cc-pwCVnZ less its highest diffuse shell for the heavier p block, with core potentials from Cu on. The d block's outer cores and the heavier p block's d shells are correlated, and other cores are frozen. On 14 small reactions of ours, the local approximation was 0.014 eV (0.6% of their mean size) from canonical CCSD(T) on average, and at most 0.04 eV (3%), and bound every complex a little too weakly.", "charges_and_bond_orders": "Charges, Wiberg's bond orders (both in intrinsic atomic orbitals) and frontier levels are ωB97M-V's in SMD. Atoms are numbered by their lines in that point's own structure, and angles are in degrees.", "free_energies": "A free energy adds to each method's energy the zero-point and thermal terms of a rigid rotor and harmonic oscillator, with Grimme's free-rotor entropy for soft modes, at 1 mol/L. Each state is the lowest arrangement that was found for it, with no symmetry number or entropy of conformers, so values are for one bond. Changes of conformer and of hydrogen bonds, the moves of protons away from an intermediate's centre or within the reactants' and products' complexes, and a metal's uptake of water are all taken to be fast.", "barriers_and_rates": "The barrier is the largest rise in free energy along the path, from the separate reactants, their complex, or any intermediate that is reached before that rise's top. B3LYP-D4, with estimated thermal terms, judges which minima off the path are so reached. But where such a minimum seemed deep enough to raise the barrier, and its way in lay within about 30 kJ/mol of that top, ωB97M-V at 25 °C settles it for all methods. Every method's barrier is along the path that is lowest by ωB97M-V, which needn't be its own lowest. Rates are Eyring's, with no tunnelling or recrossing. The continuum is that of pure water at 25 °C at every temperature, which is a rough stand-in for a hot or concentrated bath, and its own entropy is counted in the energy. Bringing molecules together costs a gas's entropy here, so a barrier from the separate reactants probably grows too fast with temperature, by roughly 15 kJ/mol in 100 K, and these rates give no reliable activation energy."}, "known_errors": "These calculations missed their check against measurements, in every method. On 31 measured rates of molecules in water, ωB97M-V's barriers are 13 kJ/mol (17%) off on average, which is over a hundredfold in rate. It orders 49 of 53 clearly different pairs of molecules' rates rightly, but its differences are about as far off as the measured ones are large. Against 19 etch rates of Si, Ge and their compounds, each taken as one site's barrier, it's 27 kJ/mol (30%) off, and orders only 16 of 21 clear pairs rightly, so it doesn't predict selectivities. Its 22 activation energies are 30 kJ/mol (51%) too low on average. No molecule tested an oxidation, fluoride's attack on Si, or any bond of Si or Ge but Si–O, and nothing tested HfO₂, ZrO₂, a low-k film or any III–V compound but AlN. In our own tests, three new searches in place of the one, with an earlier and less thorough way of following them up, moved 102 barriers by 4 kJ/mol (6%) on average, 13 of them by over 10, and by at most 26. Converging and vibrating the structures again in a triple-zeta basis on every atom moved 21 smaller cases' barriers by 1.2 kJ/mol (1.4%) on average, and by at most 4. The forces leave out the grid's response. Adding it, on a finer grid, moved 34 structures' free energies by 0.3 kJ/mol on average (0.4% of a typical barrier), and by at most 3.", "separate_reactants": {"about": "The zero of every level is the cluster alone at 1 mol/L, and the etchant together with its waters at 1 mol/L, each in the continuum. That leaves out the coming together of HF and H₃O⁺ from a dilute bath, whose free energy is +21 kJ/mol by ωB97M-V at 1 mol/L, from three waters round each.", "cluster": {"centre": "Ge2", "centre's_charge": 1.94, "centre's_neighbours": [{"atoms": "Ge2–O5", "group": "O(Si), which leaves", "length_ang": 1.727, "bond_order": 0.81, "charge": -0.97, "hydrogen_bonds_accepted": 0}, {"atoms": "Ge2–O1", "group": "OH", "length_ang": 1.746, "bond_order": 0.84, "charge": -0.84, "hydrogen_bonds_accepted": 0, "angle_from_the_leaving_atom": 112}, {"atoms": "Ge2–F3", "group": "F", "length_ang": 1.743, "bond_order": 0.65, "charge": -0.56, "hydrogen_bonds_accepted": 0, "angle_from_the_leaving_atom": 109}, {"atoms": "Ge2–F4", "group": "F", "length_ang": 1.744, "bond_order": 0.65, "charge": -0.56, "hydrogen_bonds_accepted": 0, "angle_from_the_leaving_atom": 109}], "highest_filled_eV": -11.454, "lowest_empty_eV": 0.32}, "etchant_with_its_waters": {"molecules": "HF + H₃O⁺ + 3 H₂O", "highest_filled_eV": -12.274, "imaginary_modes_counted_as_real_per_cm": ["30i"]}}, "mechanism": "associative: the centre takes a new group, and the bond breaks afterwards", "lowest_path_found": [{"point": "the reactants' complex", "molecules": "GeSiH₄O₂F₂ + HF + H₃O⁺ + 3 H₂O", "free_energy_at_25_C_kJ_per_mol": {"ωB97M-V": 28.4, "PBE0-D3(BJ)": 25.0, "r²SCAN-D4": 27.2, "LC-ωPBE-D3(BJ)": 29.4, "ωB97M-V in C-PCM": 36.6}, "energy_without_thermal_terms_by_ωB97M-V_kJ_per_mol": -36.6, "centre": "Ge2", "centre's_charge": 1.94, "centre's_neighbours": [{"atoms": "Ge2–O5", "group": "O(Si), which leaves", "length_ang": 1.725, "bond_order": 0.82, "charge": -0.96, "hydrogen_bonds_accepted": 0}, {"atoms": "Ge2–O1", "group": "OH", "length_ang": 1.742, "bond_order": 0.83, "charge": -0.82, "hydrogen_bonds_accepted": 1, "angle_from_the_leaving_atom": 115}, {"atoms": "Ge2–F3", "group": "F", "length_ang": 1.753, "bond_order": 0.63, "charge": -0.54, "hydrogen_bonds_accepted": 1, "angle_from_the_leaving_atom": 110}, {"atoms": "Ge2–F4", "group": "F", "length_ang": 1.739, "bond_order": 0.66, "charge": -0.55, "hydrogen_bonds_accepted": 0, "angle_from_the_leaving_atom": 107}]}, {"point": "saddle 1", "what": "Between the two ends of its descents, Ge2–F7 forms and H16 moves from F7 to O8.", "unstable_mode_per_cm": "64i", "that_mode_mostly_changes": ["Ge2–F7", "O8–H16"], "free_energy_at_25_C_kJ_per_mol": {"ωB97M-V": 28.3, "PBE0-D3(BJ)": 30.6, "r²SCAN-D4": 23.1, "LC-ωPBE-D3(BJ)": 32.9, "ωB97M-V in C-PCM": 36.7}, "energy_without_thermal_terms_by_ωB97M-V_kJ_per_mol": -34.8, "note": "By ωB97M-V, with the thermal terms, it lies under a neighbouring minimum, and so is no barrier from that side.", "centre": "Ge2", "centre's_charge": 1.91, "centre's_neighbours": [{"atoms": "Ge2–O5", "group": "O(Si), which leaves", "length_ang": 1.728, "bond_order": 0.81, "charge": -0.96, "hydrogen_bonds_accepted": 0}, {"atoms": "Ge2–O1", "group": "OH", "length_ang": 1.751, "bond_order": 0.8, "charge": -0.81, "hydrogen_bonds_accepted": 1, "angle_from_the_leaving_atom": 117}, {"atoms": "Ge2–F3", "group": "F", "length_ang": 1.743, "bond_order": 0.65, "charge": -0.55, "hydrogen_bonds_accepted": 0, "angle_from_the_leaving_atom": 116}, {"atoms": "Ge2–F4", "group": "F", "length_ang": 1.756, "bond_order": 0.63, "charge": -0.57, "hydrogen_bonds_accepted": 0, "angle_from_the_leaving_atom": 103}, {"atoms": "Ge2–F7", "group": "FH", "length_ang": 2.682, "bond_order": 0.08, "charge": -0.55, "hydrogen_bonds_accepted": 1, "angle_from_the_leaving_atom": 77}], "other_changing_bonds": [{"atoms": "F7–H16", "length_ang": 1.115, "bond_order": 0.43}, {"atoms": "O8–H16", "length_ang": 1.237, "bond_order": 0.39}]}, {"point": "intermediate 1", "what": "an adduct", "molecules": "GeSiH₄O₂F₃⁻ + 2 H₃O⁺ + 2 H₂O", "free_energy_at_25_C_kJ_per_mol": {"ωB97M-V": 3.4, "PBE0-D3(BJ)": 10.0, "r²SCAN-D4": 0.0, "LC-ωPBE-D3(BJ)": 12.8, "ωB97M-V in C-PCM": 27.6}, "energy_without_thermal_terms_by_ωB97M-V_kJ_per_mol": -83.2, "centre": "Ge2", "centre's_charge": 1.87, "centre's_neighbours": [{"atoms": "Ge2–O5", "group": "O(Si), which leaves", "length_ang": 1.789, "bond_order": 0.69, "charge": -0.96, "hydrogen_bonds_accepted": 1}, {"atoms": "Ge2–O1", "group": "OH", "length_ang": 1.802, "bond_order": 0.7, "charge": -0.81, "hydrogen_bonds_accepted": 1, "angle_from_the_leaving_atom": 120}, {"atoms": "Ge2–F3", "group": "F", "length_ang": 1.826, "bond_order": 0.52, "charge": -0.61, "hydrogen_bonds_accepted": 0, "angle_from_the_leaving_atom": 93}, {"atoms": "Ge2–F4", "group": "F", "length_ang": 1.77, "bond_order": 0.62, "charge": -0.57, "hydrogen_bonds_accepted": 0, "angle_from_the_leaving_atom": 119}, {"atoms": "Ge2–F7", "group": "F", "length_ang": 1.855, "bond_order": 0.47, "charge": -0.58, "hydrogen_bonds_accepted": 1, "angle_from_the_leaving_atom": 91}]}, {"point": "saddle 2", "what": "Between the two ends of its descents, Ge2–O11 forms and H23 moves from O9 to O1.", "unstable_mode_per_cm": "81i", "that_mode_mostly_changes": ["Ge2–O11"], "free_energy_at_25_C_kJ_per_mol": {"ωB97M-V": 23.8, "PBE0-D3(BJ)": 32.5, "r²SCAN-D4": 19.4, "LC-ωPBE-D3(BJ)": 31.2, "ωB97M-V in C-PCM": 31.7}, "energy_without_thermal_terms_by_ωB97M-V_kJ_per_mol": -54.9, "centre": "Ge2", "centre's_charge": 1.86, "centre's_neighbours": [{"atoms": "Ge2–O5", "group": "O(Si), which leaves", "length_ang": 1.856, "bond_order": 0.58, "charge": -0.96, "hydrogen_bonds_accepted": 1}, {"atoms": "Ge2–O1", "group": "OH", "length_ang": 1.822, "bond_order": 0.65, "charge": -0.79, "hydrogen_bonds_accepted": 1, "angle_from_the_leaving_atom": 89}, {"atoms": "Ge2–F3", "group": "F", "length_ang": 1.777, "bond_order": 0.58, "charge": -0.58, "hydrogen_bonds_accepted": 0, "angle_from_the_leaving_atom": 94}, {"atoms": "Ge2–F4", "group": "F", "length_ang": 1.812, "bond_order": 0.56, "charge": -0.61, "hydrogen_bonds_accepted": 0, "angle_from_the_leaving_atom": 172}, {"atoms": "Ge2–F7", "group": "F", "length_ang": 1.783, "bond_order": 0.59, "charge": -0.58, "hydrogen_bonds_accepted": 0, "angle_from_the_leaving_atom": 90}, {"atoms": "Ge2–O11", "group": "OH₂", "length_ang": 2.852, "bond_order": 0.07, "charge": -0.7, "hydrogen_bonds_accepted": 1, "angle_from_the_leaving_atom": 88}], "other_changing_bonds": [{"atoms": "O1–H23", "length_ang": 1.408, "bond_order": 0.25}, {"atoms": "O9–H23", "length_ang": 1.066, "bond_order": 0.58}]}, {"point": "intermediate 2", "what": "an adduct", "molecules": "GeSiH₇O₃F₃ + H₃O⁺ + 2 H₂O", "free_energy_at_25_C_kJ_per_mol": {"ωB97M-V": -17.2, "PBE0-D3(BJ)": -1.0, "r²SCAN-D4": -17.9, "LC-ωPBE-D3(BJ)": -5.7, "ωB97M-V in C-PCM": -0.8}, "energy_without_thermal_terms_by_ωB97M-V_kJ_per_mol": -104.6, "centre": "Ge2", "centre's_charge": 1.84, "centre's_neighbours": [{"atoms": "Ge2–O5", "group": "O(Si), which leaves", "length_ang": 1.844, "bond_order": 0.59, "charge": -0.95, "hydrogen_bonds_accepted": 1}, {"atoms": "Ge2–O1", "group": "OH₂", "length_ang": 2.005, "bond_order": 0.4, "charge": -0.67, "hydrogen_bonds_accepted": 0, "angle_from_the_leaving_atom": 87}, {"atoms": "Ge2–F3", "group": "F", "length_ang": 1.807, "bond_order": 0.55, "charge": -0.61, "hydrogen_bonds_accepted": 0, "angle_from_the_leaving_atom": 171}, {"atoms": "Ge2–F4", "group": "F", "length_ang": 1.804, "bond_order": 0.55, "charge": -0.6, "hydrogen_bonds_accepted": 0, "angle_from_the_leaving_atom": 93}, {"atoms": "Ge2–F7", "group": "F", "length_ang": 1.8, "bond_order": 0.56, "charge": -0.61, "hydrogen_bonds_accepted": 0, "angle_from_the_leaving_atom": 94}, {"atoms": "Ge2–O11", "group": "OH₂", "length_ang": 1.985, "bond_order": 0.42, "charge": -0.67, "hydrogen_bonds_accepted": 0, "angle_from_the_leaving_atom": 90}]}, {"point": "saddle 3", "what": "Between the two ends of its descents, H18 moves from O11 to O9 and H19 moves from O10 to O5.", "unstable_mode_per_cm": "295i", "that_mode_mostly_changes": ["O11–H18", "O9–H18"], "free_energy_at_25_C_kJ_per_mol": {"ωB97M-V": -13.0, "PBE0-D3(BJ)": -1.5, "r²SCAN-D4": -20.5, "LC-ωPBE-D3(BJ)": -6.9, "ωB97M-V in C-PCM": -8.8}, "energy_without_thermal_terms_by_ωB97M-V_kJ_per_mol": -80.9, "note": "By ωB97M-V, with the thermal terms, it lies under a neighbouring minimum, and so is no barrier from that side.", "centre": "Ge2", "centre's_charge": 1.84, "centre's_neighbours": [{"atoms": "Ge2–O5", "group": "OH(Si), which leaves", "length_ang": 1.916, "bond_order": 0.48, "charge": -0.84, "hydrogen_bonds_accepted": 0}, {"atoms": "Ge2–O1", "group": "OH₂", "length_ang": 2.029, "bond_order": 0.38, "charge": -0.65, "hydrogen_bonds_accepted": 0, "angle_from_the_leaving_atom": 178}, {"atoms": "Ge2–F3", "group": "F", "length_ang": 1.8, "bond_order": 0.56, "charge": -0.61, "hydrogen_bonds_accepted": 0, "angle_from_the_leaving_atom": 93}, {"atoms": "Ge2–F4", "group": "F", "length_ang": 1.801, "bond_order": 0.55, "charge": -0.61, "hydrogen_bonds_accepted": 0, "angle_from_the_leaving_atom": 92}, {"atoms": "Ge2–F7", "group": "F", "length_ang": 1.807, "bond_order": 0.53, "charge": -0.61, "hydrogen_bonds_accepted": 0, "angle_from_the_leaving_atom": 89}, {"atoms": "Ge2–O11", "group": "OH", "length_ang": 1.875, "bond_order": 0.55, "charge": -0.76, "hydrogen_bonds_accepted": 1, "angle_from_the_leaving_atom": 95}], "other_changing_bonds": [{"atoms": "O5–H19", "length_ang": 1.116, "bond_order": 0.51}, {"atoms": "O9–H18", "length_ang": 1.158, "bond_order": 0.46}, {"atoms": "O10–H19", "length_ang": 1.324, "bond_order": 0.32}, {"atoms": "O11–H18", "length_ang": 1.261, "bond_order": 0.37}]}, {"point": "intermediate 3", "what": "an adduct", "molecules": "GeSiH₇O₃F₃ + H₃O⁺ + 2 H₂O", "free_energy_at_25_C_kJ_per_mol": {"ωB97M-V": -7.6, "PBE0-D3(BJ)": 7.6, "r²SCAN-D4": -8.0, "LC-ωPBE-D3(BJ)": 2.4, "ωB97M-V in C-PCM": 5.8}, "energy_without_thermal_terms_by_ωB97M-V_kJ_per_mol": -92.4, "centre": "Ge2", "centre's_charge": 1.84, "centre's_neighbours": [{"atoms": "Ge2–O5", "group": "OH(Si), which leaves", "length_ang": 1.988, "bond_order": 0.41, "charge": -0.81, "hydrogen_bonds_accepted": 0}, {"atoms": "Ge2–O1", "group": "OH", "length_ang": 1.84, "bond_order": 0.62, "charge": -0.81, "hydrogen_bonds_accepted": 1, "angle_from_the_leaving_atom": 88}, {"atoms": "Ge2–F3", "group": "F", "length_ang": 1.799, "bond_order": 0.56, "charge": -0.61, "hydrogen_bonds_accepted": 0, "angle_from_the_leaving_atom": 175}, {"atoms": "Ge2–F4", "group": "F", "length_ang": 1.8, "bond_order": 0.56, "charge": -0.61, "hydrogen_bonds_accepted": 0, "angle_from_the_leaving_atom": 90}, {"atoms": "Ge2–F7", "group": "F", "length_ang": 1.813, "bond_order": 0.53, "charge": -0.59, "hydrogen_bonds_accepted": 0, "angle_from_the_leaving_atom": 84}, {"atoms": "Ge2–O11", "group": "OH₂", "length_ang": 2.017, "bond_order": 0.39, "charge": -0.67, "hydrogen_bonds_accepted": 0, "angle_from_the_leaving_atom": 88}]}, {"point": "saddle 4", "what": "Between the two ends of its descents, Ge2–O5 breaks.", "unstable_mode_per_cm": "56i", "that_mode_mostly_changes": ["Ge2–O5"], "free_energy_at_25_C_kJ_per_mol": {"ωB97M-V": 25.5, "PBE0-D3(BJ)": 37.7, "r²SCAN-D4": 25.4, "LC-ωPBE-D3(BJ)": 36.1, "ωB97M-V in C-PCM": 34.8}, "energy_without_thermal_terms_by_ωB97M-V_kJ_per_mol": -50.9, "centre": "Ge2", "centre's_charge": 1.88, "centre's_neighbours": [{"atoms": "Ge2–O5", "group": "OH(Si), which leaves", "length_ang": 2.794, "bond_order": 0.08, "charge": -0.86, "hydrogen_bonds_accepted": 1}, {"atoms": "Ge2–O1", "group": "OH₂", "length_ang": 1.977, "bond_order": 0.44, "charge": -0.67, "hydrogen_bonds_accepted": 0, "angle_from_the_leaving_atom": 87}, {"atoms": "Ge2–F3", "group": "F", "length_ang": 1.792, "bond_order": 0.58, "charge": -0.59, "hydrogen_bonds_accepted": 0, "angle_from_the_leaving_atom": 86}, {"atoms": "Ge2–F4", "group": "F", "length_ang": 1.762, "bond_order": 0.61, "charge": -0.58, "hydrogen_bonds_accepted": 0, "angle_from_the_leaving_atom": 172}, {"atoms": "Ge2–F7", "group": "F", "length_ang": 1.773, "bond_order": 0.61, "charge": -0.57, "hydrogen_bonds_accepted": 0, "angle_from_the_leaving_atom": 69}, {"atoms": "Ge2–O11", "group": "OH", "length_ang": 1.795, "bond_order": 0.71, "charge": -0.8, "hydrogen_bonds_accepted": 1, "angle_from_the_leaving_atom": 78}]}, {"point": "the products' complex", "molecules": "GeH₆O₃F₃⁺ + SiH₄O + 2 H₂O", "free_energy_at_25_C_kJ_per_mol": {"ωB97M-V": -23.3, "PBE0-D3(BJ)": -8.7, "r²SCAN-D4": -24.6, "LC-ωPBE-D3(BJ)": -13.8, "ωB97M-V in C-PCM": -16.8}, "energy_without_thermal_terms_by_ωB97M-V_kJ_per_mol": -96.4, "centre": "Ge2", "centre's_charge": 1.86, "centre's_neighbours": [{"atoms": "Ge2–O5", "group": "OH(Si), which leaves", "length_ang": 3.81, "bond_order": 0, "charge": -0.87, "hydrogen_bonds_accepted": 1}, {"atoms": "Ge2–O1", "group": "OH₂", "length_ang": 1.953, "bond_order": 0.45, "charge": -0.67, "hydrogen_bonds_accepted": 0}, {"atoms": "Ge2–F3", "group": "F", "length_ang": 1.794, "bond_order": 0.56, "charge": -0.61, "hydrogen_bonds_accepted": 0}, {"atoms": "Ge2–F4", "group": "F", "length_ang": 1.79, "bond_order": 0.57, "charge": -0.6, "hydrogen_bonds_accepted": 0}, {"atoms": "Ge2–F7", "group": "F", "length_ang": 1.789, "bond_order": 0.56, "charge": -0.6, "hydrogen_bonds_accepted": 0}, {"atoms": "Ge2–O10", "group": "OH₂", "length_ang": 1.937, "bond_order": 0.47, "charge": -0.68, "hydrogen_bonds_accepted": 0}, {"atoms": "Ge2–O11", "group": "OH₂", "length_ang": 1.96, "bond_order": 0.45, "charge": -0.67, "hydrogen_bonds_accepted": 0}], "imaginary_modes_counted_as_real_per_cm": ["24i"]}], "barrier": {"at_25_C_kJ_per_mol": {"ωB97M-V": 42.7, "PBE0-D3(BJ)": 38.7, "r²SCAN-D4": 43.3, "LC-ωPBE-D3(BJ)": 41.8, "ωB97M-V in C-PCM": 36.7}, "range_over_the_methods_kJ_per_mol": 6.6, "that_range_as_percent_of_ωB97M-V's_barrier": 15, "by_ωB97M-V_it_runs": "from intermediate 2 to saddle 4", "its_parts_by_ωB97M-V_kJ_per_mol": {"energy_in_a_vacuum": -31.8, "the_continuum": 85.4, "zero_point_energy": -6.9, "thermal_enthalpy": 1.0, "minus_T_times_entropy": -5.0}, "the_same_rise_by_the_structures'_B3LYP-D4_kJ_per_mol": 44.2}, "rates": [{"celsius": 25, "barrier_by_ωB97M-V_kJ_per_mol": 42.7, "log10_of_the_rate_per_second_with_1_mol_per_L_of_etchant_with_its_parts_together": {"ωB97M-V": 5.3, "PBE0-D3(BJ)": 6.0, "r²SCAN-D4": 5.2, "LC-ωPBE-D3(BJ)": 5.5, "ωB97M-V in C-PCM": 6.4}}, {"celsius": 80, "barrier_by_ωB97M-V_kJ_per_mol": 42.3, "log10_of_the_rate_per_second_with_1_mol_per_L_of_etchant_with_its_parts_together": {"ωB97M-V": 6.6, "PBE0-D3(BJ)": 5.7, "r²SCAN-D4": 6.5, "LC-ωPBE-D3(BJ)": 5.9, "ωB97M-V in C-PCM": 5.8}}], "another_path": {"mechanism": "associative: the centre takes a new group, and the bond breaks afterwards", "points": ["the reactants' complex", "saddle 1", "intermediate 1", {"point": "saddle 5", "what": "Between the two ends of its descents, H16 moves from O9 to O5.", "unstable_mode_per_cm": "561i", "that_mode_mostly_changes": ["O9–H16", "O5–H16"], "free_energy_at_25_C_kJ_per_mol": {"ωB97M-V": 14.2, "PBE0-D3(BJ)": 16.6, "r²SCAN-D4": 5.3, "LC-ωPBE-D3(BJ)": 20.3, "ωB97M-V in C-PCM": 27.5}, "energy_without_thermal_terms_by_ωB97M-V_kJ_per_mol": -56.0, "note": "By ωB97M-V, with the thermal terms, it lies under a neighbouring minimum, and so is no barrier from that side.", "centre": "Ge2", "centre's_charge": 1.9, "centre's_neighbours": [{"atoms": "Ge2–O5", "group": "OH(Si), which leaves", "length_ang": 1.906, "bond_order": 0.51, "charge": -0.88, "hydrogen_bonds_accepted": 0}, {"atoms": "Ge2–O1", "group": "OH", "length_ang": 1.791, "bond_order": 0.72, "charge": -0.81, "hydrogen_bonds_accepted": 1, "angle_from_the_leaving_atom": 90}, {"atoms": "Ge2–F3", "group": "F", "length_ang": 1.776, "bond_order": 0.59, "charge": -0.56, "hydrogen_bonds_accepted": 1, "angle_from_the_leaving_atom": 89}, {"atoms": "Ge2–F4", "group": "F", "length_ang": 1.804, "bond_order": 0.57, "charge": -0.6, "hydrogen_bonds_accepted": 0, "angle_from_the_leaving_atom": 176}, {"atoms": "Ge2–F7", "group": "F", "length_ang": 1.772, "bond_order": 0.6, "charge": -0.56, "hydrogen_bonds_accepted": 0, "angle_from_the_leaving_atom": 87}], "other_changing_bonds": [{"atoms": "O5–H16", "length_ang": 1.204, "bond_order": 0.41}, {"atoms": "O9–H16", "length_ang": 1.215, "bond_order": 0.41}]}, {"point": "intermediate 4", "what": "an adduct", "molecules": "GeSiH₅O₂F₃ + H₃O⁺ + 3 H₂O", "free_energy_at_25_C_kJ_per_mol": {"ωB97M-V": 14.5, "PBE0-D3(BJ)": 20.3, "r²SCAN-D4": 11.8, "LC-ωPBE-D3(BJ)": 23.3, "ωB97M-V in C-PCM": 21.6}, "energy_without_thermal_terms_by_ωB97M-V_kJ_per_mol": -62.6, "centre": "Ge2", "centre's_charge": 1.91, "centre's_neighbours": [{"atoms": "Ge2–O5", "group": "OH(Si), which leaves", "length_ang": 1.959, "bond_order": 0.44, "charge": -0.82, "hydrogen_bonds_accepted": 0}, {"atoms": "Ge2–O1", "group": "OH", "length_ang": 1.781, "bond_order": 0.74, "charge": -0.81, "hydrogen_bonds_accepted": 1, "angle_from_the_leaving_atom": 89}, {"atoms": "Ge2–F3", "group": "F", "length_ang": 1.768, "bond_order": 0.61, "charge": -0.55, "hydrogen_bonds_accepted": 1, "angle_from_the_leaving_atom": 87}, {"atoms": "Ge2–F4", "group": "F", "length_ang": 1.792, "bond_order": 0.58, "charge": -0.59, "hydrogen_bonds_accepted": 0, "angle_from_the_leaving_atom": 175}, {"atoms": "Ge2–F7", "group": "F", "length_ang": 1.765, "bond_order": 0.61, "charge": -0.56, "hydrogen_bonds_accepted": 0, "angle_from_the_leaving_atom": 85}]}, {"point": "held point 1", "what": "No clearly lower saddle was found for this part, in which Ge2–O5 breaks. So B3LYP-D4 held that bond at a series of lengths, and relaxed each structure from its neighbour, starting from an arrangement that the learned potential had searched for. This is that scan's highest point.", "scan's_lengths_ang": [1.96, 1.98, 2.13, 2.29, 2.46, 2.62, 2.78, 2.94, 3.1, 3.26, 3.42, 3.58], "scan's_B3LYP-D4_energies_above_a_minimum_with_the_bond_whole_kJ_per_mol": [8.1, 8.2, 17.5, 21.3, 23.8, 26.0, 27.4, 28.3, 28.8, 29.2, 29.4, 29.8], "free_energy_at_25_C_kJ_per_mol": {"ωB97M-V": 36.7, "PBE0-D3(BJ)": 37.6, "r²SCAN-D4": 35.9, "LC-ωPBE-D3(BJ)": 43.1, "ωB97M-V in C-PCM": 43.2}, "energy_without_thermal_terms_by_ωB97M-V_kJ_per_mol": -32.6, "centre": "Ge2", "centre's_charge": 1.99, "centre's_neighbours": [{"atoms": "Ge2–O5", "group": "OH(Si), which leaves", "length_ang": 3.578, "bond_order": 0, "charge": -0.87, "hydrogen_bonds_accepted": 1}, {"atoms": "Ge2–O1", "group": "OH", "length_ang": 1.729, "bond_order": 0.88, "charge": -0.83, "hydrogen_bonds_accepted": 1, "angle_from_the_leaving_atom": 75}, {"atoms": "Ge2–F3", "group": "F", "length_ang": 1.732, "bond_order": 0.68, "charge": -0.54, "hydrogen_bonds_accepted": 0, "angle_from_the_leaving_atom": 172}, {"atoms": "Ge2–F4", "group": "F", "length_ang": 1.733, "bond_order": 0.67, "charge": -0.54, "hydrogen_bonds_accepted": 0, "angle_from_the_leaving_atom": 75}, {"atoms": "Ge2–F7", "group": "F", "length_ang": 1.734, "bond_order": 0.67, "charge": -0.54, "hydrogen_bonds_accepted": 0, "angle_from_the_leaving_atom": 68}]}, "the products' complex"], "barrier_at_25_C_kJ_per_mol": {"ωB97M-V": 53.9, "PBE0-D3(BJ)": 38.6, "r²SCAN-D4": 53.8, "LC-ωPBE-D3(BJ)": 48.8, "ωB97M-V in C-PCM": 44.0}}, "other_minima": [{"point": "intermediate 5", "what": "an adduct", "molecules": "GeSiH₈O₃F₃⁺ + 3 H₂O", "free_energy_at_25_C_kJ_per_mol": {"ωB97M-V": -15.4, "PBE0-D3(BJ)": -0.9, "r²SCAN-D4": -17.7, "LC-ωPBE-D3(BJ)": -6.3, "ωB97M-V in C-PCM": -4.8}, "energy_without_thermal_terms_by_ωB97M-V_kJ_per_mol": -96.2, "centre": "Ge2", "centre's_charge": 1.85, "centre's_neighbours": [{"atoms": "Ge2–O5", "group": "OH(Si), which leaves", "length_ang": 1.93, "bond_order": 0.47, "charge": -0.83, "hydrogen_bonds_accepted": 0}, {"atoms": "Ge2–O1", "group": "OH₂", "length_ang": 1.949, "bond_order": 0.46, "charge": -0.67, "hydrogen_bonds_accepted": 0, "angle_from_the_leaving_atom": 91}, {"atoms": "Ge2–F3", "group": "F", "length_ang": 1.799, "bond_order": 0.55, "charge": -0.59, "hydrogen_bonds_accepted": 0, "angle_from_the_leaving_atom": 86}, {"atoms": "Ge2–F4", "group": "F", "length_ang": 1.792, "bond_order": 0.57, "charge": -0.6, "hydrogen_bonds_accepted": 0, "angle_from_the_leaving_atom": 92}, {"atoms": "Ge2–F7", "group": "F", "length_ang": 1.792, "bond_order": 0.57, "charge": -0.6, "hydrogen_bonds_accepted": 0, "angle_from_the_leaving_atom": 174}, {"atoms": "Ge2–O10", "group": "OH₂", "length_ang": 1.954, "bond_order": 0.44, "charge": -0.67, "hydrogen_bonds_accepted": 0, "angle_from_the_leaving_atom": 87}]}], "ways_into_side_wells": [{"from": "intermediate 1", "to": "intermediate 5", "point": "saddle 6", "what": "Between the two ends of its descents, Ge2–O11 forms, H19 moves from O10 to O5 and H23 moves from O9 to O1.", "unstable_mode_per_cm": "65i", "that_mode_mostly_changes": ["Ge2–O11"], "free_energy_at_25_C_kJ_per_mol": {"ωB97M-V": 28.5, "PBE0-D3(BJ)": 37.3, "r²SCAN-D4": 22.0, "LC-ωPBE-D3(BJ)": 36.6, "ωB97M-V in C-PCM": 38.3}, "energy_without_thermal_terms_by_ωB97M-V_kJ_per_mol": -47.3, "centre": "Ge2", "centre's_charge": 1.86, "centre's_neighbours": [{"atoms": "Ge2–O5", "group": "O(Si), which leaves", "length_ang": 1.866, "bond_order": 0.57, "charge": -0.96, "hydrogen_bonds_accepted": 1}, {"atoms": "Ge2–O1", "group": "OH", "length_ang": 1.823, "bond_order": 0.65, "charge": -0.79, "hydrogen_bonds_accepted": 1, "angle_from_the_leaving_atom": 89}, {"atoms": "Ge2–F3", "group": "F", "length_ang": 1.803, "bond_order": 0.56, "charge": -0.61, "hydrogen_bonds_accepted": 0, "angle_from_the_leaving_atom": 169}, {"atoms": "Ge2–F4", "group": "F", "length_ang": 1.775, "bond_order": 0.59, "charge": -0.58, "hydrogen_bonds_accepted": 0, "angle_from_the_leaving_atom": 95}, {"atoms": "Ge2–F7", "group": "F", "length_ang": 1.786, "bond_order": 0.59, "charge": -0.59, "hydrogen_bonds_accepted": 0, "angle_from_the_leaving_atom": 90}, {"atoms": "Ge2–O11", "group": "OH₂", "length_ang": 2.897, "bond_order": 0.07, "charge": -0.69, "hydrogen_bonds_accepted": 1, "angle_from_the_leaving_atom": 86}], "other_changing_bonds": [{"atoms": "O1–H23", "length_ang": 1.415, "bond_order": 0.24}, {"atoms": "O5–H19", "length_ang": 1.539, "bond_order": 0.17}, {"atoms": "O9–H23", "length_ang": 1.064, "bond_order": 0.58}, {"atoms": "O10–H19", "length_ang": 1.031, "bond_order": 0.64}]}], "net_reaction": {"about": "That bond's reaction with the neutral reagent, between separate molecules in the continuum with no explicit water, each at 1 mol/L but for water, which is pure. Against eight measured equilibria, ωB97M-V's net reactions are 28 kJ/mol (109%) too favourable for the four in which HF replaces a borate's OH, and 6 (47%) off on average for the rest. Against the NBS tables (Wagman et al., J. Phys. Chem. Ref. Data 11, Suppl. 2, 1982), ωB97M-V in SMD hydrates a lone HF 14 kJ/mol (43%) too weakly, and a water 4 kJ/mol (16%) too strongly, which by itself makes the side with HF too high.", "smiles": "F + [OH][Ge]([F])([F])[O][SiH3] >> O[SiH3] + [OH][Ge]([F])([F])[F]", "free_energy_at_25_C_kJ_per_mol": {"ωB97M-V": -11.1, "PBE0-D3(BJ)": -10.2, "r²SCAN-D4": -15.3, "LC-ωPBE-D3(BJ)": -8.7, "CCSD(T)": -6.9, "ωB97M-V in C-PCM": -4.9}, "energy_without_thermal_terms_by_ωB97M-V_kJ_per_mol": -5.5}, "other_saddles_or_held_points": {"about": "These are the structures' own B3LYP-D4 energies, with no thermal terms, above the reactants' complex. None is on the paths above.", "list": [{"between": ["intermediate 1", "an adduct"], "is_a_saddle": true, "energy_kJ_per_mol": -0.8, "changing_bonds_ang": ["Ge–O 3.16"]}, {"between": ["intermediate 3", "intermediate 1"], "is_a_saddle": true, "energy_kJ_per_mol": 2.8, "changing_bonds_ang": ["Ge–O 2.83", "O–H 1.51", "O–H 1.04"]}, {"between": ["the products' complex", "intermediate 5"], "is_a_saddle": true, "energy_kJ_per_mol": 7.1, "changing_bonds_ang": ["Ge–O 2.85", "O–H 1.05", "O–H 1.46"]}]}, "starts_in_the_search": 9070, "series": ["Ge–OSiH₃, with OH or F on the centre, in which what changes is the number of F groups on the centre", "Ge(OH)F₂–OSiH₃ with each etchant"], "structures_ang": {"the separate cluster": ["O -0.495 -1.999 0.074", "Ge -1.225 -0.424 0.258", "F -2.601 -0.207 -0.789", "F -1.912 -0.199 1.846", "O -0.098 0.848 -0.045", "Si 1.522 1.114 -0.334", "H -1.110 -2.737 0.234", "H 1.848 0.696 -1.716", "H 2.334 0.344 0.635", "H 1.737 2.566 -0.162"], "the reactants' complex": ["O -0.741 1.679 0.297", "Ge -1.994 0.544 0.719", "F -2.502 -0.381 -0.681", "F -3.444 1.384 1.184", "O -1.607 -0.531 2.012", "Si -0.411 -1.539 2.590", "F 2.784 -0.159 -0.002", "O 1.255 -0.501 -2.037", "O -0.491 -2.270 -1.527", "O 1.668 1.305 1.500", "O -0.108 1.729 -2.289", "H -0.563 1.749 -0.687", "H 0.538 -1.860 1.501", "H -1.083 -2.764 3.074", "H 0.284 -0.855 3.701", "H 1.862 -0.379 -1.244", "H -0.238 -2.815 -0.764", "H 0.754 0.366 -2.176", "H 0.556 -1.235 -1.806", "H -1.299 -1.801 -1.249", "H 2.307 0.505 0.673", "H 2.139 2.148 1.601", "H 0.789 1.522 1.096", "H 0.401 2.504 -2.582", "H -0.855 1.655 -2.907"], "saddle 1": ["O -0.858 1.431 -0.213", "Ge -1.856 0.111 0.361", "F -2.272 -1.054 -0.867", "F -3.429 0.837 0.644", "O -1.455 -0.543 1.909", "Si -0.735 -1.867 2.617", "F 0.390 -1.267 -0.142", "O 0.679 -1.092 -2.468", "O 2.440 -0.026 1.007", "O 1.241 2.114 1.149", "O -0.322 1.369 -2.817", "H -0.679 1.429 -1.200", "H -1.372 -1.995 3.947", "H 0.715 -1.631 2.779", "H -0.983 -3.085 1.815", "H 0.518 -1.215 -1.248", "H 1.739 -0.590 0.594", "H 0.304 -0.202 -2.719", "H 0.154 -1.759 -2.943", "H 2.600 -0.409 1.885", "H 1.828 1.196 1.120", "H 1.733 2.822 0.695", "H 0.404 1.919 0.608", "H 0.313 2.040 -3.118", "H -1.097 1.466 -3.396"], "intermediate 1": ["O 0.186 1.133 -1.802", "Ge -1.344 0.219 -1.533", "F -1.237 -0.581 -3.171", "F -2.916 0.892 -1.991", "O -1.295 -1.348 -0.672", "Si -1.624 -2.876 -1.265", "F -1.538 1.129 0.072", "O -0.258 0.922 2.268", "O 2.056 0.688 -0.086", "O 0.764 -1.189 1.194", "O 1.771 2.511 1.812", "H 0.529 0.965 -2.696", "H -2.908 -2.881 -2.001", "H -0.529 -3.351 -2.141", "H -1.715 -3.746 -0.070", "H 0.169 0.022 2.072", "H 0.492 1.600 2.206", "H 1.697 -0.121 0.405", "H -0.832 1.074 1.453", "H 1.344 0.909 -0.791", "H 1.091 -2.026 1.561", "H 0.024 -1.398 0.576", "H 2.052 1.440 0.584", "H 2.467 2.595 2.486", "H 1.557 3.418 1.533"], "saddle 2": ["O -0.561 -0.412 -1.690", "Ge -1.914 0.428 -0.803", "F -2.282 1.944 -1.654", "F -3.100 -0.548 -1.766", "O -0.647 1.195 0.316", "Si 0.032 2.708 0.235", "F -3.064 0.380 0.558", "O 2.594 -1.057 0.988", "O 1.898 -0.365 -1.429", "O 0.171 -0.622 1.907", "O -1.533 -2.029 0.596", "H -0.877 -1.039 -2.361", "H 1.092 2.737 1.270", "H 0.631 2.946 -1.100", "H -0.972 3.760 0.519", "H 3.279 -0.495 1.392", "H 2.934 -1.967 1.039", "H 2.229 0.530 -1.625", "H -0.097 0.198 1.348", "H 2.192 -0.612 -0.490", "H 1.117 -0.843 1.636", "H -0.436 -1.338 1.514", "H 0.834 -0.365 -1.505", "H -2.313 -2.374 1.059", "H -1.209 -2.761 0.046"], "intermediate 2": ["O 0.425 -0.072 -2.095", "Ge -1.323 0.208 -1.154", "F -2.006 -0.950 -2.363", "F -1.627 1.618 -2.237", "O -0.399 1.229 0.072", "Si -0.480 2.890 0.213", "F -2.903 0.361 -0.303", "O -0.399 -1.423 2.497", "O 2.402 -1.178 -0.681", "O 1.445 0.082 1.386", "O -0.889 -1.420 -0.105", "H 0.329 -0.582 -2.918", "H 0.230 3.557 -0.902", "H -1.887 3.345 0.262", "H 0.200 3.208 1.490", "H -0.250 -2.306 2.876", "H -0.993 -0.964 3.115", "H 1.164 -0.505 -1.572", "H 0.713 0.586 0.855", "H 2.377 -2.149 -0.658", "H 1.918 -0.471 0.682", "H 0.920 -0.546 1.965", "H 3.298 -0.942 -0.974", "H -1.446 -2.180 -0.347", "H -0.818 -1.395 0.896"], "saddle 3": ["O -2.644 -0.188 -2.593", "Ge -1.138 -0.669 -1.321", "F -1.070 -2.226 -2.221", "F -2.357 -1.351 -0.185", "O 0.300 -1.160 -0.155", "Si 1.938 -1.306 -0.574", "F 0.063 0.062 -2.456", "O 1.161 1.346 2.646", "O 0.499 2.305 0.269", "O -0.214 -0.940 2.218", "O -1.380 1.027 -0.559", "H -2.619 -0.657 -3.447", "H 2.528 0.032 -0.785", "H 2.564 -1.970 0.589", "H 2.035 -2.137 -1.788", "H 2.116 1.209 2.770", "H 0.790 1.952 1.165", "H -0.386 1.673 -0.130", "H 0.057 -1.097 0.932", "H -2.730 0.762 -2.792", "H 0.293 -0.137 2.510", "H 0.119 -1.686 2.743", "H 1.256 2.209 -0.336", "H -2.069 1.019 0.127", "H 0.887 1.926 3.376"], "intermediate 3": ["O -0.646 -0.743 -1.831", "Ge -1.804 -0.568 -0.413", "F -2.878 -1.917 -0.927", "F -2.809 0.703 -1.197", "O -0.598 0.834 0.317", "Si -0.660 1.504 1.890", "F -2.672 -0.367 1.166", "O 1.904 -1.438 0.882", "O 1.810 -0.459 -1.547", "O 1.116 2.076 -1.229", "O -0.696 -1.931 0.579", "H -0.922 -1.463 -2.420", "H -1.922 2.246 2.070", "H -0.507 0.408 2.861", "H 0.501 2.418 1.923", "H 2.118 -0.807 1.590", "H 2.457 -2.219 1.048", "H 1.822 0.537 -1.473", "H 0.015 1.310 -0.335", "H 1.992 -0.816 -0.621", "H 1.622 2.763 -0.763", "H 0.761 2.501 -2.028", "H 0.783 -0.656 -1.706", "H 0.280 -1.741 0.719", "H -1.066 -2.176 1.445"], "saddle 4": ["O -1.845 -0.569 0.354", "Ge -1.177 0.775 1.641", "F -0.388 1.894 2.798", "F -2.804 1.431 1.795", "O 1.264 -0.585 1.595", "Si 2.741 0.195 1.408", "F -1.160 -0.525 2.847", "O -1.447 0.633 -3.716", "O 0.368 0.338 -1.953", "O 0.192 -1.874 -0.570", "O -0.372 1.520 0.220", "H -2.530 -1.153 0.726", "H 2.818 0.534 -0.027", "H 2.782 1.419 2.239", "H 3.837 -0.721 1.800", "H -1.210 0.251 -4.578", "H -2.280 0.200 -3.467", "H 0.381 -0.610 -1.625", "H 1.112 -1.073 2.422", "H -0.370 0.428 -2.671", "H 0.244 -2.825 -0.751", "H 0.749 -1.678 0.219", "H -1.133 -1.173 -0.048", "H 0.080 0.870 -1.135", "H 0.148 2.301 0.476"], "the products' complex": ["O 1.032 -0.909 -0.127", "Ge -0.142 -1.192 1.408", "F 0.669 -2.776 1.637", "F -1.262 -1.480 2.775", "O 0.056 0.578 -1.960", "Si 0.176 2.245 -1.923", "F -0.793 0.440 1.069", "O -2.323 -0.673 -1.840", "O 2.492 1.607 1.687", "O 1.167 -0.365 2.573", "O -1.418 -2.035 0.182", "H 0.672 -0.312 -0.882", "H 1.433 2.542 -1.201", "H 0.240 2.779 -3.304", "H -0.990 2.825 -1.217", "H -3.078 -0.100 -1.622", "H -2.616 -1.224 -2.585", "H 2.467 1.652 0.717", "H -0.847 0.174 -2.047", "H 2.119 2.452 1.988", "H 1.700 0.441 2.196", "H 1.805 -0.991 2.959", "H 1.401 -1.719 -0.519", "H -1.793 -1.492 -0.593", "H -2.169 -2.467 0.628"], "saddle 5": ["O 2.021 0.645 -0.065", "Ge 1.523 -0.372 1.323", "F 0.519 -1.819 1.092", "F 3.007 -1.395 1.237", "O -0.070 0.655 1.521", "Si -0.466 1.695 2.793", "F 1.933 0.094 2.982", "O 0.383 1.162 -2.003", "O -1.652 0.447 -0.297", "O -1.254 -2.014 -1.065", "O 0.270 -1.056 -3.141", "H 2.880 0.356 -0.420", "H 0.598 2.705 2.960", "H -1.731 2.331 2.361", "H -0.673 0.925 4.036", "H -0.881 0.549 0.636", "H 0.349 0.253 -2.552", "H 1.053 1.007 -1.252", "H -0.491 1.212 -1.546", "H -1.658 -0.518 -0.597", "H -2.558 0.702 -0.052", "H -1.939 -2.700 -1.108", "H -0.652 -2.272 -0.340", "H -0.316 -1.544 -2.511", "H -0.196 -1.050 -3.993"], "intermediate 4": ["O 2.051 0.691 -0.051", "Ge 1.598 -0.372 1.304", "F 0.566 -1.784 1.046", "F 3.077 -1.382 1.235", "O -0.041 0.675 1.535", "Si -0.481 1.678 2.851", "F 1.932 0.098 2.973", "O 0.325 1.117 -1.987", "O -1.678 0.528 -0.401", "O -1.304 -2.040 -1.072", "O 0.269 -1.121 -3.128", "H 2.921 0.448 -0.413", "H 0.580 2.683 3.041", "H -1.749 2.294 2.410", "H -0.675 0.839 4.048", "H -0.730 0.609 0.760", "H 0.333 0.221 -2.539", "H 1.036 1.012 -1.279", "H -0.537 1.077 -1.470", "H -1.771 -0.431 -0.647", "H -2.567 0.898 -0.281", "H -1.940 -2.771 -1.116", "H -0.701 -2.249 -0.335", "H -0.333 -1.589 -2.499", "H -0.183 -1.128 -3.987"], "held point 1": ["O -0.432 -2.013 0.916", "Ge 0.939 -1.853 1.958", "F 0.913 -3.085 3.174", "F 2.473 -1.975 1.162", "O 1.117 0.990 -0.208", "Si 2.602 1.725 -0.056", "F 0.985 -0.364 2.846", "O 0.128 -1.155 -1.485", "O -1.935 0.441 -2.410", "O -1.392 1.592 -0.114", "O -2.424 -0.090 1.479", "H -0.237 -1.729 -0.039", "H 3.566 0.816 0.607", "H 2.367 2.924 0.776", "H 3.132 2.113 -1.386", "H -1.790 0.966 -3.215", "H -0.620 -0.708 -1.947", "H 0.525 -1.774 -2.117", "H 0.988 0.162 -0.737", "H -2.830 0.073 -2.498", "H -1.669 1.233 -1.018", "H -1.817 0.952 0.585", "H -0.385 1.453 -0.076", "H -1.814 -0.854 1.387", "H -2.390 0.159 2.417"], "intermediate 5": ["O 1.569 -0.786 1.103", "Ge 0.136 -1.869 0.346", "F -1.225 -2.765 -0.416", "F -0.275 -2.384 2.013", "O -1.075 -0.369 0.446", "Si -2.684 -0.351 -0.125", "F 1.294 -3.211 0.082", "O 1.861 1.636 0.344", "O -0.404 1.564 1.838", "O 0.673 -1.187 -1.405", "O 0.547 1.327 -2.022", "H 1.735 0.175 0.770", "H -3.488 -1.351 0.601", "H -3.140 1.020 0.190", "H -2.676 -0.587 -1.580", "H 1.559 -0.765 2.077", "H -0.781 0.474 1.057", "H 1.518 1.695 -0.579", "H 2.743 2.038 0.356", "H -1.031 2.301 1.762", "H 0.434 1.869 1.418", "H 0.598 -0.199 -1.639", "H 1.538 -1.511 -1.714", "H 0.919 1.523 -2.898", "H -0.346 1.713 -2.024"], "saddle 6": ["O 0.250 0.193 -1.476", "Ge -1.267 0.720 -0.614", "F -2.056 -0.751 -1.297", "F -2.127 1.866 -1.662", "O -0.281 2.021 0.290", "Si -0.613 3.642 0.451", "F -2.342 0.570 0.804", "O 0.821 -3.464 0.017", "O 0.869 -2.104 -2.170", "O 1.464 0.761 1.653", "O -0.063 -1.158 1.233", "H 1.016 0.738 -1.234", "H -2.022 3.852 0.860", "H 0.300 4.151 1.502", "H -0.357 4.358 -0.821", "H 1.683 -3.827 0.283", "H 0.200 -4.211 0.049", "H 0.843 -2.704 -1.343", "H 0.840 1.407 1.148", "H 0.215 -2.442 -2.808", "H 0.923 -0.139 1.592", "H 1.508 1.040 2.586", "H 0.583 -1.122 -1.878", "H -0.660 -1.386 1.963", "H 0.273 -2.012 0.869"]}, "run_times": ["search by a learned potential (OrbMol-v2) plus a model of solvation (25 atoms): 901 s on 32 vCPUs (AMD EPYC).", "convergence of saddles, with the descents to their ends, by B3LYP-D4 in C-PCM water, in PySCF, 9 runs (25 atoms): 347 to 905 s each on 8 vCPUs (AMD EPYC, Intel Xeon).", "relaxation of the lowest candidates by B3LYP-D4 in C-PCM water, in PySCF, 7 runs (25 atoms): 145 to 539 s each on 8 vCPUs (AMD EPYC, Intel Xeon).", "vibrations by B3LYP-D4 in C-PCM water, in PySCF, 15 runs (25 atoms): 592 to 1,677 s each on 16 vCPUs (AMD EPYC, Intel Xeon).", "def2-TZVPD single points in PySCF, in four functionals in SMD water, and in ωB97M-V also in C-PCM and a vacuum, 21 runs (2 to 25 atoms): 11 to 1,091 s each on 4 vCPUs (AMD EPYC, Intel Xeon).", "search by a learned potential (OrbMol-v2) plus a model of solvation, 3 runs (15 to 25 atoms): 225 to 1,400 s each on 16 vCPUs (AMD EPYC, Intel Xeon).", "relaxed scan of a bond by B3LYP-D4 in C-PCM water, in PySCF (25 atoms): 769 s on 8 vCPUs (AMD EPYC).", "search by a learned potential (OrbMol-v2) plus a model of solvation, 4 runs (2 to 10 atoms): 11 to 204 s each on 4 vCPUs (AMD EPYC).", "relaxation of the lowest candidates by B3LYP-D4 in C-PCM water, in PySCF, 9 runs (2 to 15 atoms): 12 to 192 s each on 4 vCPUs (AMD EPYC, Intel Xeon).", "vibrations by B3LYP-D4 in C-PCM water, in PySCF, 5 runs (2 to 15 atoms): 7 to 311 s each on 4 vCPUs (AMD EPYC)."]}